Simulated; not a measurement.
{"formula": "CsCaP3O9", "space_group": "Pnma", "property": "lattice thermal conductivity", "of": {"temperature_K": 300}, "method": {"name": "the phonons' Boltzmann equation with three-phonon, four-phonon and isotope scattering, and wave-like tunnelling between branches, on forces from r²SCAN", "program": "The DFT code, and phono3py 4.13, with our own scripts for the force constants, the four-phonon rates and the isotopes' scattering", "known_error": "In our test of r²SCAN near 300 K on 44 crystals that are bonded in three dimensions, it lay typically 13% above single crystals' measured values and 50% above polycrystals', and one in ten was off by a factor of 2. Our first tests had four-phonon rates from the quartic constants alone. With this record's method, on r²SCAN's or r²SCAN+rVV10's forces from the DFT code, 68 crystals' conductivities near 300 K lay a median of 12% above their measured values, and missed them by a factor of 1.3 on average. Most of those have no molecular ion."}, "notes": ["The conductivity is a mean over directions, for the perfect lattice as it is at 0 K, whether or not that survives to this temperature.", "The force constants were fitted to the forces in 36 randomly displaced supercells, with Born charges found by perturbation theory with r²SCAN.", "The strongest bonds set the cubic forces' share, which says little of a loosely held atom.", "The carriers' medians are weighted by the heat that each mode carries, and that of the free path needn't be the product of the other two. These medians follow whichever modes still carry the heat, so more scattering can raise them.", "Branches are counted from the lowest at each wavevector.", "The phonons' mesh has 75 wavevectors, and a listed mode's share of the heat is that of all its equivalent wavevectors together. The modes nearest Γ also stand for the longer waves that the mesh misses, so their shares, and those of the lowest frequencies, depend on the mesh.", "Tunnelling between branches is in the conductivity, and is left out of the shares of the heat and of the medians.", "An element's sites are numbered in the order in which the structure lists them.", "Wavevectors q are in the reciprocal axes of the conventional cell.", "The remaining notes are on the crystal's structure and ground state.", "The gap in r²SCAN is typically 20 to 30% too narrow, by our tests."], "values": {"conductivity_W_per_m_K": 0.82, "conductivity_by_axis_W_per_m_K": {"a": 0.67, "b": 0.93, "c": 0.86}, "isotopically_pure_conductivity_W_per_m_K": 0.82, "conductivity_in_100_nm_grains_W_per_m_K": 0.75, "conductivity_by_axis_within_one_100_nm_grain_W_per_m_K": {"a": 0.61, "b": 0.87, "c": 0.77}, "frequency_below_which_heat_is_carried_in_100_nm_grains_cm-1": {"50%": 42, "90%": 454}, "percent_of_heat_by_the_lowest_three_branches_in_100_nm_grains": 46, "lattice_thermal_diffusivity_mm2_per_s": 0.52, "isochoric_heat_capacity_MJ_per_m3_K": 1.59, "heat_carriers": {"median_free_path_nm": 10, "median_speed_km_per_s": 2.0, "median_lifetime_ps": 5.0, "percent_of_heat_capacity_that_carries_half_the_heat": 0.74}, "frequency_below_which_heat_is_carried_cm-1": {"50%": 39, "90%": 339}, "percent_of_heat_by_frequency_cm-1": {"0 to 100": 79, "100 to 200": 5, "200 to 300": 6, "300 to 400": 2, "400 to 500": 3, "500 to 600": 3, "over 600": 4}, "percent_of_heat_by_branch": {"1": 26, "2": 18, "3": 7, "4": 5, "5": 7, "6": 1, "7 to 168": 36}, "modes_that_carry_the_most_heat": [{"branch": 1, "at": "q = (1/5, 0, 1/3)", "equivalent_wavevectors": 4, "frequency_cm-1": 25, "speed_km_per_s": 2.6, "lifetime_ps": 13, "percent_of_heat": 6.4}, {"branch": 1, "at": "q = (1/5, 1/5, 0)", "equivalent_wavevectors": 4, "frequency_cm-1": 25, "speed_km_per_s": 2.5, "lifetime_ps": 11, "percent_of_heat": 4.7}, {"branch": 5, "at": "q = (0, 0, 1/3)", "equivalent_wavevectors": 2, "frequency_cm-1": 42, "speed_km_per_s": 3.9, "lifetime_ps": 5.9, "percent_of_heat": 4.2}, {"branch": 3, "at": "q = (1/5, 0, 0)", "equivalent_wavevectors": 2, "frequency_cm-1": 23, "speed_km_per_s": 3.2, "lifetime_ps": 12, "percent_of_heat": 3.8}, {"branch": 2, "at": "q = (1/5, 1/5, 0)", "equivalent_wavevectors": 4, "frequency_cm-1": 31, "speed_km_per_s": 2.6, "lifetime_ps": 7.9, "percent_of_heat": 3.7}, {"branch": 2, "at": "q = (0, 0, 1/3)", "equivalent_wavevectors": 2, "frequency_cm-1": 28, "speed_km_per_s": 2.9, "lifetime_ps": 8.6, "percent_of_heat": 3.2}, {"branch": 2, "at": "q = (1/5, 0, 0)", "equivalent_wavevectors": 2, "frequency_cm-1": 22, "speed_km_per_s": 3.1, "lifetime_ps": 11, "percent_of_heat": 3.1}, {"branch": 1, "at": "q = (0, 1/5, 0)", "equivalent_wavevectors": 2, "frequency_cm-1": 22, "speed_km_per_s": 2.6, "lifetime_ps": 9.6, "percent_of_heat": 2.9}], "heat_capacity_weighted_anharmonic_linewidth_percent_of_frequency": 3.2, "cubic_forces_at_classical_thermal_displacements_percent_of_harmonic": 13, "four_phonon_percent_of_heat_carrying_phonons_scattering": 7, "tunnelling_percent_of_conductivity": 34}, "structure": {"cell": {"a": 9.978, "b": 7.581, "c": 12.726}, "sites": [["Cs", "4c", 0.1075, 0.25, 0.0861], ["Ca", "4c", 0.4874, 0.25, 0.7231], ["P", "4c", 0.2133, 0.25, 0.5423], ["P", "8d", 0.2498, 0.0526, 0.3517], ["O", "4c", 0.1122, 0.25, 0.6267], ["O", "4c", 0.2886, 0.25, 0.3146], ["O", "4c", 0.3593, 0.25, 0.5675], ["O", "8d", 0.1218, 0.0443, 0.8659], ["O", "8d", 0.1463, 0.5184, 0.2795], ["O", "8d", 0.1817, 0.0861, 0.4646]], "relaxed_in": "r²SCAN", "starting_structure": "a measured one from the Crystallography Open Database"}, "ground_state": {"method": "r²SCAN", "program": "dft", "energy_above_hull_meV_per_atom": 0, "magnetic_order": "none"}, "notes_on_the_results": {"notes": ["The isotopes' scattering is by Tamura's formula, with each atom's density of modes from our own sum over 5,952 wavevectors, in place of phono3py's widths.", "The four-phonon rates are our own sum of the golden rule. Beside the quartic constants, their amplitude has the cubic ones in second order, which cancel much of the quartic term where stiff bonds swing.", "Resonances, which the three-phonon rates already count, are subtracted from the four-phonon ones, and a rate that then falls below zero is set to zero.", "The mean conductivity may not be converged, since in the relaxation-time approximation it changes by 13% between a coarser mesh of phonons and this one.", "The values by direction may not be converged either, since the mesh of phonons has only 75 wavevectors.", "The value along b is rough, since in the relaxation-time approximation it changes by 25% between a coarser mesh of phonons and this one.", "The conductivity would be 5% higher without four-phonon scattering, and unchanged in the relaxation-time approximation.", "Our own correction for the longest sound waves, which phono3py's mesh samples poorly, gives 12% of the conductivity.", "The grains' walls are taken to scatter every phonon. The conductivity in grains includes 0.28 W/(m K) of tunnelling, which was calculated again with the walls' scattering added to the modes' widths. The values by axis within one grain include tunnelling.", "Tunnelling isn't calculated again for the mean values without four-phonon scattering and with one isotope of each element, but is held at 0.28 W/(m K).", "By the fitted force constants, the lowest optical mode at Γ is 21 cm⁻¹, with 43% of its kinetic energy on Cs, 42% on O (13% on O3 and 12% on O5) and 15% on P; and the lowest mode of the waves that double the cell, at q = (0, 0, 1/2), is 31 cm⁻¹, moving the atoms mostly along b, with 56% of its kinetic energy on Cs, 23% on O and 14% on P (12% on P2). Under 40 cm⁻¹ the fit can be off by tens of cm⁻¹, and can hide a weak instability. A mode can be low because its atoms are heavy, so these shares needn't show which atom is held most loosely.", "A separate calculation of its harmonic spectrum, by frozen waves, found no imaginary mode at its own wavevectors."]}, "run_times": {"this_property": ["Drawing of randomly displaced supercells: 6 s on 4 vCPUs (AMD EPYC).", "r²SCAN single point, 40 runs: from 8 s (168 atoms, 1 k-point) to 86 s (280 atoms, 2 k-points) on 16 vCPUs, summing to 20 min.", "r²SCAN DFPT permittivity and Born charges with their ground state (56 atoms, 12 k-points, further k-points of its own for the field's response): 26 s on 16 vCPUs (AMD EPYC).", "phono3py and our own script, phonon Boltzmann transport with three-phonon scattering and randomly sampled four-phonon processes, after a fit of force constants to given forces (56 atoms, 75 three-phonon q-points): 28 min on 16 vCPUs (AMD EPYC).", "Together these used 13 vCPU-hours."]}}